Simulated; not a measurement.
{"formula": "NiAu2(CN)8·8H2O", "space_group": "P-1", "property": "magnetic ground state among collinear orders", "method": {"name": "r²SCAN+rVV10", "program": "dft", "known_error": "On insulators without a U in our tests, it told rightly whether a magnet has a net moment or is an antiferromagnet in 124 of 135, missed measured ordered moments by 0.4 μB on average, and gave an order to 9 of 22 that really have none. Its competing phases and elements may have used any of our builds. Put on one zero, their energies agreed within 0.13 meV per atom in nine of ten, but about one magnetic run in fifty ended in another state."}, "notes": ["The moments are spins alone, and a site's is that within a sphere whose radius is about 0.4 of its atom's shortest bond.", "The values with spin–orbit coupling rest on a further run, with no atom moved and the spins started along c. All the others leave it out.", "Without a U, the gap in r²SCAN+rVV10 of a compound with moments on an open d shell can be several times too narrow."], "caution": "Some of these results are doubtful; see the notes after them.", "structure": {"cell": {"a": 6.369, "b": 8.307, "c": 10.041, "alpha": 93.4, "beta": 105.9, "gamma": 99.17}, "sites": [["Ni", "1a", 0, 0, 0], ["Au", "1f", 0.5, 0, 0.5], ["Au", "1g", 0, 0.5, 0.5], ["C", "2i", 0.0104, 0.4245, 0.6856], ["C", "2i", 0.0995, 0.7302, 0.5902], ["C", "2i", 0.3162, 0.0037, 0.3047], ["C", "2i", 0.4517, 0.224, 0.5504], ["O", "2i", 0.0144, 0.2491, 0.0331], ["O", "2i", 0.2611, 0.0282, 0.9162], ["O", "2i", 0.3971, 0.445, 0.1645], ["O", "2i", 0.4156, 0.703, 0.0024], ["N", "2i", 0.0218, 0.3827, 0.7944], ["N", "2i", 0.1555, 0.8637, 0.6429], ["N", "2i", 0.2115, 0.0056, 0.1915], ["N", "2i", 0.4265, 0.3544, 0.5809], ["H", "2i", 0.0173, 0.2975, 0.9458], ["H", "2i", 0.1475, 0.3135, 0.1025], ["H", "2i", 0.2271, -0.0043, 0.8168], ["H", "2i", 0.2681, 0.7322, 0.9741], ["H", "2i", 0.3803, 0.126, 0.9416], ["H", "2i", 0.4042, 0.6173, 0.0649], ["H", "2i", 0.4716, 0.4919, 0.2602], ["H", "2i", 0.4981, 0.3896, 0.1272]], "relaxed_in": "r²SCAN+rVV10", "starting_structure": "a measured one from the Crystallography Open Database"}, "values": {"magnetic_order": "ferromagnetic", "kind_of_order_is_decided_in_this_method": false, "net_moment_μB_per_formula_unit": 2.0, "magnetisation_T": 0.046, "site_moments_μB": {"Ni": 1.69}, "with_spin_orbit": {"sizes_of_spin_moments_μB": {"Ni": 1.69}, "net_spin_moment_μB_per_formula_unit": 2.0}, "without_it_on_the_same_k_points": {"sizes_of_spin_moments_μB": {"Ni": 1.69}, "net_spin_moment_μB_per_formula_unit": 2.0}, "list_of_orders": [{"order": "spins opposed in none of the Ni–Ni pairs at 6.37 Å, all at 8.31 Å and all at 10.04 Å", "energy_meV_per_magnetic_atom": -0.5}, {"order": "spins opposed in none of the Ni–Ni pairs at 6.37 Å, none at 8.31 Å and all at 10.04 Å", "energy_meV_per_magnetic_atom": -0.5}, {"order": "spins opposed in all of the Ni–Ni pairs at 6.37 Å, all at 8.31 Å and none at 10.04 Å", "energy_meV_per_magnetic_atom": -0.5}, {"order": "spins opposed in all of the Ni–Ni pairs at 6.37 Å, none at 8.31 Å and none at 10.04 Å", "energy_meV_per_magnetic_atom": -0.5}, {"order": "parallel spins", "energy_meV_per_magnetic_atom": 0}]}, "ground_state": {"method": "r²SCAN+rVV10", "program": "dft", "energy_above_hull_meV_per_atom": 294}, "notes_on_the_results": {"notes": ["By their coarse meshes of k-points, the list's energies can be several meV off.", "The lowest orders that were compared lie within 1 meV per magnetic atom of each other, so in this method the crystal would order only below about 10 K, if at all, unless other pairs of spins couple more strongly.", "Its volume ends 6% smaller than in the measured structure from which it began. The calculation leaves out thermal and zero-point expansion.", "The magnetic order is undecided, since the lowest states are too close to rank with confidence. One of them has opposed spins and no net moment, and the values are for another.", "No state is clearly lower than this one, of those found from nine collinear starts. The list's distances and energies, per Ni, are from rougher runs with fewer k-points, on the structure relaxed from parallel spins. With the full k-points, and relaxed only where that promised a gain, the best other state lies 0.5 meV per Ni lower. That is so slight that parallel spins are shown by convention. The gap depends on the order: in r²SCAN+rVV10 and on the same k-points, another state, with opposed spins and no net moment, has a gap that is 0.05 eV wider. The list leaves out further states, from 0.0 up.", "Removing the spin costs 2.0 eV with no atom moved, so that wasn't relaxed."]}}